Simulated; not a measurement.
{"formula": "Ag3Au3In2", "space_group": "Pmmm", "property": "Bader charges", "method": {"name": "r²SCAN, with Bader's analysis of the density", "program": "our DFT code", "known_error": "In our tests on over 100 crystals, our DFT code's and VASP's mean charges of an element differed by 0.01 e in the median, and by about 0.3 e at most, in perchlorates, where our DFT code's match a calculation with all the electrons."}, "notes": ["Sites are numbered by element in the order of the structure's list, and are given only where an element's atoms differ by 0.05 e or more.", "A Bader charge is not an oxidation state: in a salt it's usually smaller, and in an alloy it also counts how the atoms share the space.", "Our own script averages the atoms' charges, and gives any maximum of the density on a bond between two like atoms of a non-metal or metalloid to those atoms.", "Electrons between the atoms, as in an electride, count as an atom's unless the density has a maximum there.", "The values leave out spin–orbit coupling."], "structure": {"cell": {"a": 4.21, "b": 4.323, "c": 8.078}, "sites": [["Ag", "1a", 0, 0, 0], ["Ag", "2s", 0.5, 0, 0.248], ["Au", "1c", 0, 0, 0.5], ["Au", "1f", 0.5, 0.5, 0], ["Au", "1h", 0.5, 0.5, 0.5], ["In", "2r", 0, 0.5, 0.2521]], "relaxed_in": "r²SCAN", "starting_structure": "a calculated one from the Alexandria database"}, "values": {"mean_charges_e": {"Ag": 0.04, "Au": -0.51, "In": 0.71}, "charges_of_unlike_sites_e": {"Ag1": -0.01, "Ag2": 0.06, "Au1": -0.46, "Au2": -0.6, "Au3": -0.47}, "mean_basin_volumes_Å3": {"Ag": 17.1, "Au": 20.8, "In": 16.7}}, "ground_state": {"method": "r²SCAN", "program": "our DFT code", "energy_above_hull_meV_per_atom": 41, "magnetic_order": "none"}, "run_times": {"this_property": ["Our DFT code, r²SCAN single point with Bader charges (8 atoms, 630 k-points): 37 s on 4 vCPUs (AMD EPYC)."]}}